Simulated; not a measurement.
{"material": "amorphous Ga₀.₆Hf₀.₄O₁.₇ on AlGaAs₂", "family": "amorphous insulators on silicon, germanium and other cubic channels", "design": {"channel": "AlGaAs2", "host": "Ga", "guest": "Hf", "share": 0.4, "nitrogen": 0}, "what": "one periodic stack of amorphous Ga₀.₆Hf₀.₄O₁.₇ and AlGaAs₂(001), with two interfaces", "formula": "Al24Ga56Hf21As40O102", "method": "A stack is periodic, with two abrupt interfaces on AlGaAs₂(001), and has no native oxide, interlayer, hydrogen or fixed charge. Both of the channel's faces end in Al and Ga. The insulator has just enough extra anions to take the electrons of the faces' cut bonds. The channel is an unstrained, ordered cell of eight atoms, and not a random alloy. The insulator was melted and quenched between the faces by the learned potential PET-MAD, with every mass set to 25 u, under restraints that keep the channel whole, its back bonds free of anions, the anions apart and the film unpolarised. Then r²SCAN relaxed it for up to about eight steps at one k-point, with the channel's inner planes held, and lined up the two sides by the potentials at their atoms. The insulator's edges are medians over 6 cells of the glass alone, which PET-MAD quenched and r²SCAN relaxed. They are from PBE0 with 1/ε∞ of exact exchange, in one snapshot of PET-MAD's zero-point and 300 K vibrations. The channel's edges are HSE06's at r²SCAN's lattice, with the valence edge raised as spin–orbit coupling raises r²SCAN's. The code is our DFT code, but for the channel's lattice and spin–orbit shift and the glass's ε∞, which are VASP's.", "check_against_measurements": {"summary": "This method failed its check, against internal photoemission from one group on 12 channels and photoemission from seven groups on silicon. Between channels, a change in the insulator's conduction edge over the channel's valence edge was 0.68 eV off (root mean square), where 0.5 was allowed and predicting no change gives 0.70. A change of insulator was 0.69 eV off for electrons, against 0.64, and 0.87 for holes, against 0.92. Without silica, both were about twice as far off as predicting no change. Against internal photoemission, the conduction edges of insulators other than silica lay 0.5 eV too low on silicon, on average, and 0.5 eV too high on germanium. Barriers for holes were 0.7 eV too high on average, and Al₂O₃'s and HfO₂'s on silicon 0.9 to 2.3 eV too high. Nine of the alloy channels weren't compared, SiGe among them. The channel's gap, which the barrier for electrons subtracts, is unchecked, as are the density, the permittivity and the bonds.", "properties": {}}, "caveats": ["The potential feels no long-range field, and it sets where the ions near the interface end up, and so the interface's dipole. Melting eight pairs again in r²SCAN moved their mean barriers by up to 0.7 eV, and the standard errors leave that out.", "A stack has a gap if r²SCAN gives it over 0.3 eV at its one k-point. The others are averaged in, and the mean is unsound if they are the majority.", "By our own rule, a cell is partly crystallised if its cations' strongest Bragg peak is over half a perfect crystal's. Glassy ones have 0.15 to 0.4 of it, and some lie between.", "The hybrid's gaps of these glasses can miss those of real films by about 2 eV either way. Silica's is 9.9 eV against a measured 8.9 (Afanas'ev and Stesmans, 2000)."], "this_stack": {"electron_barrier_ev": 0.246, "hole_barrier_ev": 3.348, "r2scan_gap_at_one_k_point_ev": 1.513}, "mean_of_all_stacks": {"electron_barrier_ev": 0.3, "hole_barrier_ev": 3.294, "percent_with_a_gap": 100.0}, "partly_crystallised": false, "strongest_bragg_peak_of_the_cations": 0.24, "mean_atom_of_the_channel_faces": {"bonds_to_insulator_anions": 2.062, "bonds_to_insulator_cations": 0.125, "bonds_along_the_face": 0.0, "share_with_under_four_bonds": 0.0}, "largest_force_left_ev_angstrom": 0.769, "quench_ps": 14.1, "structure_from_learned_potential": {"lattice_angstrom": [[11.347, 0.0, 0.0], [0.0, 11.347, 0.0], [0.0, 0.0, 32.005]], "sites_fractional": [["Al", 0.0254, 0.0103, 0.4383], ["Ga", 0.2243, 0.2375, 0.4451], ["Al", 0.0189, 0.5075, 0.4612], ["Ga", 0.2224, 0.7241, 0.4484], ["Al", 0.5291, 0.0251, 0.4435], ["Ga", 0.7827, 0.3005, 0.4468], ["Al", 0.5323, 0.5315, 0.4494], ["Ga", 0.7327, 0.7469, 0.4361], ["As", 0.1201, 0.3862, 0.4045], ["As", 0.3789, 0.1342, 0.4026], ["As", 0.1351, 0.8705, 0.3976], ["As", 0.38, 0.6295, 0.4044], ["As", 0.6322, 0.39, 0.4018], ["As", 0.8808, 0.1378, 0.4025], ["As", 0.6224, 0.8858, 0.395], ["As", 0.887, 0.6285, 0.403], ["Al", 0.004, 0.2558, 0.3561], ["Ga", 0.2573, 0.0038, 0.356], ["Al", 0.9998, 0.7509, 0.3554], ["Ga", 0.2553, 0.5028, 0.3582], ["Al", 0.5052, 0.2581, 0.3574], ["Ga", 0.757, 0.0085, 0.3554], ["Al", 0.4973, 0.7516, 0.3553], ["Ga", 0.7594, 0.5099, 0.3565], ["As", 0.1246, 0.125, 0.3102], ["As", 0.3754, 0.375, 0.3102], ["As", 0.1246, 0.625, 0.3102], ["As", 0.3754, 0.875, 0.3102], ["As", 0.6246, 0.125, 0.3102], ["As", 0.8754, 0.375, 0.3102], ["As", 0.6246, 0.625, 0.3102], ["As", 0.8754, 0.875, 0.3102], ["Al", 0.0, 0.0, 0.2659], ["Ga", 0.25, 0.25, 0.2659], ["Al", 0.0, 0.5, 0.2659], ["Ga", 0.25, 0.75, 0.2659], ["Al", 0.5, 0.0, 0.2659], ["Ga", 0.75, 0.25, 0.2659], ["Al", 0.5, 0.5, 0.2659], ["Ga", 0.75, 0.75, 0.2659], ["As", 0.1246, 0.375, 0.2216], ["As", 0.3754, 0.125, 0.2216], ["As", 0.1246, 0.875, 0.2216], ["As", 0.3754, 0.625, 0.2216], ["As", 0.6246, 0.375, 0.2216], ["As", 0.8754, 0.125, 0.2216], ["As", 0.6246, 0.875, 0.2216], ["As", 0.8754, 0.625, 0.2216], ["Al", 0.0, 0.25, 0.1773], ["Ga", 0.25, 0.0, 0.1773], ["Al", 0.0, 0.75, 0.1773], ["Ga", 0.25, 0.5, 0.1773], ["Al", 0.5, 0.25, 0.1773], ["Ga", 0.75, 0.0, 0.1773], ["Al", 0.5, 0.75, 0.1773], ["Ga", 0.75, 0.5, 0.1773], ["As", 0.1246, 0.125, 0.133], ["As", 0.3754, 0.375, 0.133], ["As", 0.1246, 0.625, 0.133], ["As", 0.3754, 0.875, 0.133], ["As", 0.6246, 0.125, 0.133], ["As", 0.8754, 0.375, 0.133], ["As", 0.6246, 0.625, 0.133], ["As", 0.8754, 0.875, 0.133], ["Al", 0.0043, 0.9977, 0.0874], ["Ga", 0.2491, 0.2499, 0.0877], ["Al", 0.0033, 0.5028, 0.0879], ["Ga", 0.2456, 0.7489, 0.0869], ["Al", 0.5038, 0.9971, 0.0877], ["Ga", 0.7524, 0.2448, 0.0906], ["Al", 0.4994, 0.5001, 0.088], ["Ga", 0.7436, 0.7549, 0.0898], ["As", 0.1295, 0.3782, 0.0426], ["As", 0.3728, 0.1164, 0.0442], ["As", 0.1158, 0.867, 0.0386], ["As", 0.3761, 0.6282, 0.0437], ["As", 0.6224, 0.3605, 0.0467], ["As", 0.8799, 0.1282, 0.0457], ["As", 0.6246, 0.8733, 0.0408], ["As", 0.873, 0.6358, 0.0483], ["Al", 0.982, 0.2719, 0.0008], ["Ga", 0.2697, 0.971, 0.9999], ["Al", 0.9586, 0.7682, 0.9932], ["Ga", 0.275, 0.4848, 0.999], ["Al", 0.4844, 0.2506, 0.0005], ["Ga", 0.7721, 0.9901, 0.002], ["Al", 0.4838, 0.7573, 0.9953], ["Ga", 0.7651, 0.4805, 0.0128], ["O", 0.5371, 0.5787, 0.7214], ["O", 0.491, 0.7174, 0.6456], ["O", 0.841, 0.3559, 0.6654], ["O", 0.6132, 0.7928, 0.7283], ["Ga", 0.9027, 0.0179, 0.7492], ["Hf", 0.8183, 0.6791, 0.8405], ["O", 0.7714, 0.6062, 0.7325], ["O", 0.1587, 0.132, 0.6148], ["O", 0.0138, 0.0503, 0.7912], ["O", 0.2841, 0.1643, 0.7134], ["O", 0.8837, 0.035, 0.8745], ["O", 0.2739, 0.5009, 0.9408], ["Ga", 0.4059, 0.1343, 0.7508], ["O", 0.2673, 0.2733, 0.9102], ["O", 0.0327, 0.6472, 0.7386], ["O", 0.8818, 0.4251, 0.4682], ["O", 0.2746, 0.5376, 0.5521], ["O", 0.2058, 0.5009, 0.7364], ["Hf", 0.8946, 0.7214, 0.7067], ["O", 0.9332, 0.2901, 0.5846], ["O", 0.5149, 0.9215, 0.8126], ["Ga", 0.7929, 0.1744, 0.8584], ["O", 0.5175, 0.2427, 0.7674], ["O", 0.0541, 0.0404, 0.7142], ["Ga", 0.6186, 0.5752, 0.9252], ["O", 0.2424, 0.6102, 0.6459], ["Ga", 0.1378, 0.111, 0.5195], ["O", 0.468, 0.4507, 0.489], ["O", 0.7476, 0.5367, 0.536], ["O", 0.7978, 0.2716, 0.8096], ["Ga", 0.3839, 0.9199, 0.9198], ["Ga", 0.6065, 0.9917, 0.5761], ["O", 0.1863, 0.5829, 0.8117], ["O", 0.7431, 0.5366, 0.9582], ["Ga", 0.797, 0.4558, 0.7122], ["O", 0.4448, 0.9397, 0.5709], ["Hf", 0.0638, 0.477, 0.7755], ["Hf", 0.7544, 0.1821, 0.6544], ["O", 0.9025, 0.5461, 0.8063], ["O", 0.7685, 0.6864, 0.657], ["O", 0.842, 0.5377, 0.8813], ["O", 0.1897, 0.913, 0.6447], ["Hf", 0.868, 0.9187, 0.5255], ["O", 0.6915, 0.7605, 0.8064], ["Ga", 0.4397, 0.5043, 0.5394], ["O", 0.9188, 0.0741, 0.6393], ["Hf", 0.3194, 0.6268, 0.7688], ["Ga", 0.0225, 0.2557, 0.9087], ["O", 0.2534, 0.0095, 0.9435], ["O", 0.7311, 0.0317, 0.7745], ["O", 0.9527, 0.782, 0.8321], ["Ga", 0.5954, 0.0967, 0.9191], ["Ga", 0.5377, 0.428, 0.7514], ["O", 0.4294, 0.4033, 0.5853], ["Ga", 0.5038, 0.2588, 0.5973], ["O", 0.7329, 0.0482, 0.9484], ["O", 0.4691, 0.9388, 0.4814], ["O", 0.9735, 0.8122, 0.6566], ["O", 0.8714, 0.8692, 0.7339], ["Hf", 0.5005, 0.5231, 0.8384], ["Ga", 0.145, 0.5988, 0.6951], ["O", 0.9842, 0.6581, 0.9578], ["O", 0.0008, 0.0623, 0.5469], ["O", 0.5165, 0.6426, 0.5513], ["Ga", 0.2989, 0.4765, 0.6176], ["Ga", 0.5378, 0.0208, 0.6757], ["O", 0.626, 0.6459, 0.4682], ["O", 0.5339, 0.6752, 0.9553], ["O", 0.2791, 0.7184, 0.715], ["O", 0.3923, 0.813, 0.8747], ["O", 0.7591, 0.8179, 0.4896], ["O", 0.55, 0.4446, 0.8997], ["Ga", 0.0005, 0.1441, 0.5961], ["O", 0.4917, 0.0033, 0.7325], ["O", 0.3581, 0.0433, 0.874], ["O", 0.5485, 0.9399, 0.9113], ["O", 0.2872, 0.0693, 0.7862], ["O", 0.6429, 0.1469, 0.869], ["O", 0.0378, 0.4514, 0.5171], ["Ga", 0.8146, 0.9355, 0.9158], ["O", 0.6325, 0.824, 0.5724], ["Hf", 0.2443, 0.2451, 0.6604], ["Hf", 0.121, 0.7465, 0.835], ["O", 0.7651, 0.2789, 0.5078], ["O", 0.7511, 0.8159, 0.8855], ["Hf", 0.6948, 0.2044, 0.7599], ["Ga", 0.2185, 0.6978, 0.5509], ["O", 0.3346, 0.3863, 0.6634], ["Ga", 0.6272, 0.6541, 0.766], ["Ga", 0.3597, 0.9162, 0.5182], ["Ga", 0.1715, 0.4015, 0.5421], ["O", 0.2487, 0.0139, 0.5437], ["O", 0.5084, 0.2069, 0.9485], ["O", 0.6458, 0.2751, 0.6226], ["O", 0.0734, 0.296, 0.6718], ["Ga", 0.4868, 0.7677, 0.5884], ["O", 0.2077, 0.2637, 0.513], ["O", 0.4067, 0.4676, 0.7832], ["O", 0.4093, 0.9399, 0.6542], ["O", 0.0596, 0.4062, 0.8361], ["O", 0.3191, 0.7706, 0.5916], ["O", 0.1304, 0.1055, 0.4622], ["O", 0.6423, 0.14, 0.6991], ["Ga", 0.0291, 0.0216, 0.8469], ["O", 0.9341, 0.4132, 0.738], ["O", 0.1548, 0.9169, 0.8523], ["O", 0.2616, 0.7895, 0.796], ["O", 0.6746, 0.3628, 0.7281], ["O", 0.8755, 0.884, 0.9698], ["O", 0.6329, 0.4996, 0.7975], ["O", 0.1167, 0.6237, 0.4708], ["O", 0.7394, 0.0327, 0.5423], ["Ga", 0.1491, 0.1154, 0.757], ["Ga", 0.6122, 0.9206, 0.7643], ["O", 0.915, 0.5202, 0.5885], ["Ga", 0.9858, 0.2672, 0.7194], ["O", 0.6461, 0.0286, 0.6317], ["O", 0.3857, 0.1649, 0.6247], ["O", 0.1288, 0.654, 0.886], ["Ga", 0.2405, 0.1207, 0.9011], ["O", 0.6146, 0.6422, 0.8711], ["O", 0.0036, 0.5724, 0.6615], ["O", 0.1591, 0.3904, 0.6012], ["Hf", 0.9164, 0.515, 0.9372], ["Hf", 0.3345, 0.9311, 0.8251], ["Hf", 0.3002, 0.0122, 0.6066], ["O", 0.8933, 0.3945, 0.9875], ["O", 0.3853, 0.8646, 0.9771], ["O", 0.0558, 0.4163, 0.9189], ["O", 0.5466, 0.1529, 0.5556], ["O", 0.0274, 0.1897, 0.9593], ["O", 0.3474, 0.4626, 0.8659], ["O", 0.0962, 0.2695, 0.7614], ["O", 0.8769, 0.2943, 0.8852], ["Hf", 0.9383, 0.6905, 0.6074], ["Hf", 0.1762, 0.4909, 0.878], ["O", 0.971, 0.929, 0.4789], ["O", 0.0816, 0.7137, 0.5774], ["O", 0.6276, 0.1288, 0.4616], ["Ga", 0.6185, 0.6863, 0.681], ["Ga", 0.0374, 0.9627, 0.6631], ["Hf", 0.3965, 0.3776, 0.9236], ["Hf", 0.8661, 0.4124, 0.5338], ["Hf", 0.5735, 0.8165, 0.861], ["Ga", 0.6604, 0.1594, 0.5147], ["O", 0.8514, 0.7722, 0.561], ["O", 0.4013, 0.3756, 0.9884], ["O", 0.468, 0.6749, 0.8062], ["O", 0.2749, 0.7795, 0.5047], ["Ga", 0.8875, 0.4073, 0.8399], ["O", 0.855, 0.1692, 0.7232], ["Hf", 0.3172, 0.7763, 0.658], ["Hf", 0.6848, 0.6943, 0.5287], ["Hf", 0.9849, 0.4111, 0.6307], ["O", 0.0989, 0.1476, 0.8744]]}, "structure_after_r2scan": {"lattice_angstrom": [[11.347, 0.0, 0.0], [0.0, 11.347, 0.0], [0.0, 0.0, 32.005]], "sites_fractional": [["Al", 0.0206, 0.9992, 0.4363], ["Ga", 0.2194, 0.2252, 0.4463], ["Al", 0.0151, 0.4938, 0.4581], ["Ga", 0.2187, 0.7136, 0.4463], ["Al", 0.523, 0.02, 0.442], ["Ga", 0.7758, 0.2823, 0.4457], ["Al", 0.5276, 0.5151, 0.4476], ["Ga", 0.7262, 0.7376, 0.4337], ["As", 0.1216, 0.3748, 0.4038], ["As", 0.3748, 0.1316, 0.4022], ["As", 0.1363, 0.8635, 0.3966], ["As", 0.3777, 0.6214, 0.4039], ["As", 0.6318, 0.3799, 0.4004], ["As", 0.878, 0.1297, 0.4015], ["As", 0.6193, 0.8813, 0.3943], ["As", 0.8836, 0.6226, 0.4027], ["Al", 0.0012, 0.2515, 0.3559], ["Ga", 0.2555, 0.0014, 0.3556], ["Al", 0.9972, 0.7474, 0.3553], ["Ga", 0.2528, 0.498, 0.3578], ["Al", 0.5018, 0.2545, 0.3568], ["Ga", 0.754, 0.004, 0.3547], ["Al", 0.4937, 0.7474, 0.355], ["Ga", 0.7567, 0.5053, 0.3562], ["As", 0.1246, 0.125, 0.3102], ["As", 0.3754, 0.375, 0.3102], ["As", 0.1246, 0.625, 0.3102], ["As", 0.3754, 0.875, 0.3102], ["As", 0.6246, 0.125, 0.3102], ["As", 0.8754, 0.375, 0.3102], ["As", 0.6246, 0.625, 0.3102], ["As", 0.8754, 0.875, 0.3102], ["Al", 0.0, 0.0, 0.2659], ["Ga", 0.25, 0.25, 0.2659], ["Al", 0.0, 0.5, 0.2659], ["Ga", 0.25, 0.75, 0.2659], ["Al", 0.5, 0.0, 0.2659], ["Ga", 0.75, 0.25, 0.2659], ["Al", 0.5, 0.5, 0.2659], ["Ga", 0.75, 0.75, 0.2659], ["As", 0.1246, 0.375, 0.2216], ["As", 0.3754, 0.125, 0.2216], ["As", 0.1246, 0.875, 0.2216], ["As", 0.3754, 0.625, 0.2216], ["As", 0.6246, 0.375, 0.2216], ["As", 0.8754, 0.125, 0.2216], ["As", 0.6246, 0.875, 0.2216], ["As", 0.8754, 0.625, 0.2216], ["Al", 0.0, 0.25, 0.1773], ["Ga", 0.25, 0.0, 0.1773], ["Al", 0.0, 0.75, 0.1773], ["Ga", 0.25, 0.5, 0.1773], ["Al", 0.5, 0.25, 0.1773], ["Ga", 0.75, 0.0, 0.1773], ["Al", 0.5, 0.75, 0.1773], ["Ga", 0.75, 0.5, 0.1773], ["As", 0.1246, 0.125, 0.133], ["As", 0.3754, 0.375, 0.133], ["As", 0.1246, 0.625, 0.133], ["As", 0.3754, 0.875, 0.133], ["As", 0.6246, 0.125, 0.133], ["As", 0.8754, 0.375, 0.133], ["As", 0.6246, 0.625, 0.133], ["As", 0.8754, 0.875, 0.133], ["Al", 0.0006, 0.0004, 0.0879], ["Ga", 0.2479, 0.2517, 0.0881], ["Al", 0.0026, 0.5021, 0.0879], ["Ga", 0.247, 0.7488, 0.0862], ["Al", 0.5029, 0.9974, 0.0876], ["Ga", 0.7485, 0.2485, 0.0904], ["Al", 0.4987, 0.5012, 0.0866], ["Ga", 0.7423, 0.7546, 0.0897], ["As", 0.1252, 0.3759, 0.041], ["As", 0.3738, 0.1213, 0.0441], ["As", 0.1102, 0.8678, 0.0397], ["As", 0.3755, 0.6268, 0.0392], ["As", 0.6238, 0.3661, 0.0433], ["As", 0.8757, 0.1319, 0.0457], ["As", 0.6199, 0.8706, 0.0389], ["As", 0.8724, 0.6352, 0.0482], ["Al", 0.9748, 0.2735, 0.999], ["Ga", 0.2588, 0.9802, 0.0032], ["Al", 0.9561, 0.7675, 0.9941], ["Ga", 0.2651, 0.4841, 0.9956], ["Al", 0.4796, 0.2587, 0.9995], ["Ga", 0.7683, 0.9924, 0.003], ["Al", 0.4773, 0.7635, 0.9906], ["Ga", 0.7698, 0.4862, 0.0086], ["O", 0.5519, 0.5653, 0.71], ["O", 0.4941, 0.6735, 0.6357], ["O", 0.8309, 0.3299, 0.6615], ["O", 0.6242, 0.7857, 0.7066], ["Ga", 0.8894, 0.9866, 0.7495], ["Hf", 0.7842, 0.6513, 0.8345], ["O", 0.7813, 0.5748, 0.7217], ["O", 0.1282, 0.0605, 0.6245], ["O", 0.0052, 0.0072, 0.7914], ["O", 0.2918, 0.1035, 0.7118], ["O", 0.8692, 0.0186, 0.8733], ["O", 0.258, 0.4877, 0.9361], ["Ga", 0.4008, 0.0717, 0.7531], ["O", 0.2575, 0.2746, 0.8971], ["O", 0.0259, 0.6269, 0.7355], ["O", 0.8797, 0.4063, 0.4652], ["O", 0.2722, 0.5155, 0.5447], ["O", 0.1858, 0.4726, 0.7384], ["Hf", 0.899, 0.702, 0.6995], ["O", 0.9406, 0.2681, 0.5798], ["O", 0.5104, 0.8865, 0.8271], ["Ga", 0.7727, 0.1504, 0.8553], ["O", 0.5074, 0.1778, 0.7722], ["O", 0.0462, 0.0036, 0.7124], ["Ga", 0.6207, 0.5741, 0.9221], ["O", 0.2537, 0.568, 0.6469], ["Ga", 0.1344, 0.0914, 0.5193], ["O", 0.4692, 0.427, 0.4866], ["O", 0.7485, 0.5171, 0.5322], ["O", 0.7777, 0.2532, 0.8083], ["Ga", 0.3508, 0.9244, 0.9236], ["Ga", 0.6066, 0.9654, 0.5772], ["O", 0.157, 0.5581, 0.8143], ["O", 0.7475, 0.5506, 0.9544], ["Ga", 0.7907, 0.4157, 0.7086], ["O", 0.4423, 0.9134, 0.5684], ["Hf", 0.0341, 0.4659, 0.7737], ["Hf", 0.733, 0.1391, 0.6568], ["O", 0.8751, 0.5256, 0.8014], ["O", 0.7824, 0.6618, 0.6462], ["O", 0.8241, 0.518, 0.8774], ["O", 0.204, 0.8608, 0.6488], ["Hf", 0.8637, 0.8988, 0.5229], ["O", 0.686, 0.7477, 0.79], ["Ga", 0.4339, 0.4764, 0.5372], ["O", 0.8836, 0.0627, 0.6355], ["Hf", 0.285, 0.6082, 0.7721], ["Ga", 0.9897, 0.2298, 0.909], ["O", 0.2424, 0.0316, 0.9471], ["O", 0.7307, 0.0061, 0.781], ["O", 0.9213, 0.7543, 0.8326], ["Ga", 0.5864, 0.0992, 0.9219], ["Ga", 0.537, 0.4351, 0.7456], ["O", 0.4213, 0.3749, 0.5846], ["Ga", 0.4873, 0.2247, 0.5988], ["O", 0.7248, 0.0464, 0.9486], ["O", 0.4563, 0.933, 0.478], ["O", 0.9756, 0.7954, 0.6509], ["O", 0.8633, 0.8401, 0.7305], ["Hf", 0.4867, 0.5252, 0.8344], ["Ga", 0.144, 0.5659, 0.6931], ["O", 0.9835, 0.6599, 0.9581], ["O", 0.9967, 0.0387, 0.5455], ["O", 0.5121, 0.6172, 0.5454], ["Ga", 0.2976, 0.4298, 0.6205], ["Ga", 0.5589, 0.9344, 0.6846], ["O", 0.623, 0.6304, 0.4645], ["O", 0.5375, 0.705, 0.9431], ["O", 0.2725, 0.6855, 0.7152], ["O", 0.3655, 0.797, 0.8855], ["O", 0.7502, 0.8041, 0.4875], ["O", 0.5366, 0.4529, 0.8985], ["Ga", 0.9812, 0.1149, 0.5956], ["O", 0.4886, 0.9351, 0.7425], ["O", 0.3245, 0.0183, 0.8717], ["O", 0.5173, 0.9505, 0.9219], ["O", 0.2757, 0.0127, 0.7866], ["O", 0.6237, 0.1251, 0.8685], ["O", 0.0368, 0.4363, 0.5134], ["Ga", 0.8081, 0.9298, 0.9181], ["O", 0.6302, 0.7982, 0.57], ["Hf", 0.2348, 0.1951, 0.6648], ["Hf", 0.0855, 0.7192, 0.8417], ["O", 0.7636, 0.2588, 0.5071], ["O", 0.7315, 0.8151, 0.8887], ["Hf", 0.6755, 0.171, 0.7602], ["Ga", 0.2189, 0.6734, 0.547], ["O", 0.3258, 0.3358, 0.6656], ["Ga", 0.6496, 0.6429, 0.7486], ["Ga", 0.3532, 0.903, 0.5161], ["Ga", 0.1669, 0.3848, 0.5402], ["O", 0.2419, 0.9928, 0.5453], ["O", 0.4981, 0.2169, 0.946], ["O", 0.6197, 0.2405, 0.6292], ["O", 0.0654, 0.2618, 0.669], ["Ga", 0.481, 0.7409, 0.5819], ["O", 0.2043, 0.2449, 0.5119], ["O", 0.4056, 0.4627, 0.7767], ["O", 0.4209, 0.8956, 0.6544], ["O", 0.0328, 0.3768, 0.8308], ["O", 0.3152, 0.7462, 0.5903], ["O", 0.1267, 0.0899, 0.4618], ["O", 0.6327, 0.0804, 0.7046], ["Ga", 0.0165, 0.9971, 0.8483], ["O", 0.9264, 0.3723, 0.7366], ["O", 0.1249, 0.8812, 0.862], ["O", 0.2146, 0.7672, 0.7986], ["O", 0.658, 0.336, 0.729], ["O", 0.87, 0.8828, 0.9707], ["O", 0.6243, 0.5164, 0.7912], ["O", 0.1117, 0.6122, 0.4671], ["O", 0.7353, 0.0108, 0.5415], ["Ga", 0.1409, 0.0613, 0.7576], ["Ga", 0.6109, 0.8913, 0.7787], ["O", 0.9146, 0.4942, 0.586], ["Ga", 0.9832, 0.2254, 0.7181], ["O", 0.6416, 0.9896, 0.6334], ["O", 0.3556, 0.1315, 0.6193], ["O", 0.0703, 0.5975, 0.8865], ["Ga", 0.2244, 0.1196, 0.898], ["O", 0.6116, 0.6399, 0.8655], ["O", 0.0093, 0.5461, 0.6583], ["O", 0.1558, 0.3659, 0.5986], ["Hf", 0.9259, 0.52, 0.9311], ["Hf", 0.3241, 0.8819, 0.8295], ["Hf", 0.3008, 0.9644, 0.6076], ["O", 0.8946, 0.4003, 0.9819], ["O", 0.3613, 0.8611, 0.9788], ["O", 0.0389, 0.3864, 0.9151], ["O", 0.5441, 0.127, 0.5568], ["O", 0.0064, 0.1741, 0.9602], ["O", 0.339, 0.4549, 0.8605], ["O", 0.102, 0.2161, 0.7556], ["O", 0.8504, 0.2706, 0.8837], ["Hf", 0.9372, 0.6656, 0.6021], ["Hf", 0.1611, 0.4486, 0.8736], ["O", 0.9597, 0.9149, 0.4747], ["O", 0.0824, 0.6885, 0.5731], ["O", 0.6244, 0.1195, 0.4613], ["Ga", 0.6307, 0.6653, 0.6651], ["Ga", 0.0586, 0.9348, 0.6605], ["Hf", 0.3884, 0.372, 0.9201], ["Hf", 0.8671, 0.3922, 0.5306], ["Hf", 0.5524, 0.8109, 0.8841], ["Ga", 0.6573, 0.1399, 0.5155], ["O", 0.8518, 0.748, 0.5563], ["O", 0.3926, 0.3784, 0.9846], ["O", 0.4126, 0.6677, 0.813], ["O", 0.2729, 0.7644, 0.5027], ["Ga", 0.8655, 0.3828, 0.8389], ["O", 0.8443, 0.1369, 0.7224], ["Hf", 0.3295, 0.7331, 0.6579], ["Hf", 0.6823, 0.6722, 0.5251], ["Hf", 0.979, 0.3818, 0.6285], ["O", 0.0781, 0.1307, 0.8739]]}, "definitions": "The barrier for holes is the channel's valence edge less the insulator's, and that for electrons is the insulator's conduction edge less the channel's. By our own rule, the glass's valence edge passes over one filled level for every 20 anions, which in oxides usually puts it 0.2 to 0.7 eV under the highest, and with nitrogen can put it further. Its conduction edge passes over up to as many empty levels that are spread over fewer than ten atoms.", "run_times": ["r²SCAN and HSE06 on the channel's crystal in our DFT code (8 atoms): 41 s on 16 vCPUs (AMD EPYC).", "melt, quench and vibrations of the glass with PET-MAD, 6 runs (108 atoms): 5,828 to 6,264 s each on 4 vCPUs (AMD EPYC).", "r²SCAN relaxation of the glass in our DFT code, 6 runs (108 atoms): 236 to 1,474 s each on 16 vCPUs (AMD EPYC, Intel Xeon).", "levels of the glass in our DFT code, once with HSE06 and twice with dielectric-dependent PBE0, 6 runs (108 atoms): 441 to 980 s each on 16 vCPUs (AMD EPYC, Intel Xeon).", "melt and quench of the insulator on the channel with PET-MAD, 10 runs (243 atoms): 698 to 1,610 s each on 16 vCPUs (AMD EPYC, Intel Xeon).", "r²SCAN relaxation of the stack in our DFT code, 10 runs (243 atoms): 259 to 1,030 s each on 16 vCPUs (AMD EPYC, Intel Xeon)."]}